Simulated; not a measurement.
{"formula": "Sr2FeRh2", "space_group": "C2/c", "property": "magnetic ground state among collinear orders", "method": {"name": "r²SCAN", "program": "dft", "known_error": "On metals of V to Ni other than oxides and halides in our tests, it told rightly whether a magnet has a net moment or is an antiferromagnet in 82 of 96, made strong magnets' net moments 14% too large on average, and gave moments to 13 of 22 that have no magnetic order. Its competing phases and elements may have used any of our builds. Put on one zero, their energies agreed within 0.13 meV per atom in nine of ten, but about one magnetic run in fifty ended in another state."}, "notes": ["The moments are spins alone, and a site's is that within a sphere whose radius is about 0.4 of its atom's shortest bond.", "r²SCAN puts the magnetic metals Cr, Fe and Co too low in energy beside many of their compounds, so one that has been made can seem unstable, most of all where that element is among its competing phases.", "Plain r²SCAN's moments in the antiferromagnetic metals that we tested were about right where the measured ones are large, but 1 to 2 μB too high where those are about 2 μB or less. Plain r²SCAN also gives moments, small or large, to many metals that have no magnetic order."], "caution": "Some of these results are doubtful; see the notes after them.", "values": {"magnetic_order": "antiferromagnetic", "kind_of_order_is_decided_in_this_method": true, "net_moment_μB_per_formula_unit": 0.0, "site_moments_μB": {"Sr": [0.04, -0.04], "Fe": [3.3, -3.3], "Rh": [0.49, -0.49, 0.05, -0.05]}, "list_of_orders": [{"order": "spins opposed in none of the Fe–Fe pairs at 3.95 Å and all at 5.88 Å", "energy_meV_per_magnetic_atom": -7.4}, {"order": "the ground state's order (spins opposed in half of the Fe–Fe pairs at 3.95 Å and none at 5.88 Å)", "energy_meV_per_magnetic_atom": -0.7}, {"order": "parallel spins", "energy_meV_per_magnetic_atom": 0}, {"order": "spins opposed in 1/4 of the Fe–Fe pairs at 3.95 Å and all at 5.88 Å", "energy_meV_per_magnetic_atom": 1.1}, {"order": "spins opposed in all of the Fe–Fe pairs at 3.95 Å and none at 5.88 Å", "energy_meV_per_magnetic_atom": 29}]}, "structure": {"cell": {"a": 10.143, "b": 6.059, "c": 7.604, "beta": 101.57}, "sites": [["Sr", "8f", 0.1498, 0.1254, 0.1451], ["Fe", "4e", 0, 0.5737, 0.25], ["Rh", "8f", 0.1272, 0.3627, 0.5053]], "relaxed_in": "r²SCAN", "starting_structure": "a calculated one from the Alexandria database"}, "ground_state": {"method": "r²SCAN", "program": "dft", "energy_above_hull_meV_per_atom": 57}, "notes_on_the_results": {"notes": ["By their coarse meshes of k-points, the list's energies can be several meV off.", "Spins are opposed in half of the Fe–Fe pairs at 3.91 Å. The spins form (001) layers 3.7 Å apart, two up and two down.", "This is the lowest state found from 13 collinear starts. The list's distances and energies, per Fe, are from rougher runs with fewer k-points, on the structure relaxed from parallel spins. With the two compared states relaxed and with the full k-points, this state lies 9.9 meV per Fe below parallel spins. The order that is lowest in the list ends 3.9 meV per Fe above this one. The list leaves out further states, from +2.3 up.", "In its magnetic order, a distortion strains the crystal by up to 0.5% and shifts atoms by up to 0.03 Å, which is averaged out in the structure that is given."]}}